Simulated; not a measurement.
{"formula": "HoMo3B7", "space_group": "Pnma", "property": "plasma frequency and Fermi velocity", "method": {"name": "r²SCAN", "program": "Our DFT code and BoltzTraP2 26.3.1", "known_error": "In our tests on 28 metals, its plasma frequencies missed the measured ones by 13% in the median and were mostly too high, most of all in the magnets Fe and FeSn, at 1.7 and 2.6 times the measured."}, "notes": ["BoltzTraP2 interpolated the bands from 1512 irreducible k-points. The sums over the Fermi surface are at 300 K, without spin–orbit coupling. The plasma frequency is Drude's, unscreened. All electrons are taken to have one mean free path λ, which isn't calculated. Correlations that make electrons heavier are left out.", "The remaining notes are on the crystal's structure and ground state.", "Ho is calculated as trivalent, with its 4f electrons held in the core, so their moment and levels are left out. Its PAW file is pslibrary's, regenerated with an added f projector that was set by agreement with VASP."], "values": {"plasma_frequency_eV": 2.87, "rms_fermi_velocity_1e5_m_per_s": 3.72, "resistivity_times_mean_free_path_1e-16_ohm_m2": 23.4, "lowest_plasma_frequency_eV": 2.29, "highest_plasma_frequency_eV": 3.42, "resistivity_times_mean_free_path_along_best_axis_1e-16_ohm_m2": 16.3, "resistivity_times_mean_free_path_along_worst_axis_1e-16_ohm_m2": 32.6}, "structure": {"cell": {"a": 11, "b": 3.092, "c": 12.825}, "sites": [["Ho", "4c", 0.0513, 0.25, 0.1918], ["Mo", "4c", 0.118, 0.25, 0.4732], ["Mo", "4c", 0.1598, 0.25, 0.9359], ["Mo", "4c", 0.1842, 0.25, 0.7018], ["B", "4c", 0.251, 0.25, 0.3265], ["B", "4c", 0.2694, 0.25, 0.0817], ["B", "4c", 0.3141, 0.25, 0.567], ["B", "4c", 0.334, 0.25, 0.8328], ["B", "4c", 0.4322, 0.25, 0.1157], ["B", "4c", 0.4625, 0.25, 0.5183], ["B", "4c", 0.4893, 0.25, 0.8626]], "relaxed_in": "r²SCAN", "starting_structure": "a measured one from the Crystallography Open Database"}, "ground_state": {"method": "r²SCAN", "program": "our DFT code", "energy_above_hull_meV_per_atom": 0, "magnetic_order_without_4f_moments": "none"}, "notes_on_the_results": {"notes": ["The plasma frequency is 3.42 eV along b, 2.80 along c and 2.29 along a, with a root mean square of 2.87. On their own k-mesh, these sums have 0.23 states per eV and atom at the Fermi level.", "The resistivity times λ is 16.3 × 10⁻¹⁶ Ω m² along b, 27.6 along c and 32.6 along a, with a harmonic mean of 23.4."]}, "run_times": {"this_property": ["Our DFT code, r²SCAN single point with band energies, 10 runs (44 atoms, 126 k-points): from 28 s (bands at 44 k-points) to 1.9 min (bands at 756 k-points) on 16 vCPUs (AMD EPYC), summing to 12 min.", "BoltzTraP2, band interpolation and Boltzmann transport, 5 runs (44 atoms): from 3 s (12 bands, 231 irreducible k-points) to 10 s (13 bands, 1,512 irreducible k-points) on 4 vCPUs (AMD EPYC), summing to 26 s.", "Together these used 3.3 vCPU-hours."]}}